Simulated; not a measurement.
{"formula": "EuRhGe3", "space_group": "I4mm", "property": "surface energy and work function", "of": {"face": "(0 0 1)", "terminations": ["Eu, with Ge at 0.85 Å beneath it as cut", "Rh, with 2 Ge at 1.04 Å beneath it as cut"]}, "method": {"name": "r²SCAN on a slab", "program": "dft", "known_error": "In our r²SCAN tests on four faces of Fe and Ni, work functions were 0.25 to 1.0 eV too low, and Fe's mean surface energy matched measurement; other magnets' are untested."}, "notes": ["The slab was started in the crystal's magnetic order, and no other was tried at the face.", "The surface stress is rough: in our test on one face of a metal, it went from 0.8 to 1.9 N/m with the mesh and the thickness.", "The moments are sizes, for each element's outermost atoms, however deep those lie. Each is within a sphere whose radius is about 0.4 of its atom's shortest bond, so a change in that bond at the face changes the value by that alone.", "The cut breaks 20.6 Eu–Ge (3.40 Å), 20.6 Eu–Rh (3.48 Å) and 5.1 Rh–Ge (2.39 Å) bonds per nm², for the two new faces together.", "The slab's two sides differ, so its energy and stress are their means, and any pair of numbers is in the order of the terminations.", "The slab is bare and stoichiometric. A learned potential (PET-OMat) chose its cut and starting positions, from which r²SCAN relaxed it, with its middle held. A reconstruction may have been missed, and no other thickness was tried.", "The remaining notes are on the crystal's structure and ground state.", "r²SCAN puts Eu's filled 4f levels too high, which narrows the gap of a compound of divalent Eu or closes it, and its volume can be 5% too small.", "r²SCAN can choose the wrong magnetic order in a metal."], "structure": {"cell": {"a": 4.408, "c": 10.053}, "sites": [["Eu", "2a", 0, 0, 0], ["Rh", "2a", 0, 0, 0.3462], ["Ge", "2a", 0, 0, 0.5842], ["Ge", "4b", 0, 0.5, 0.2424]], "relaxed_in": "r²SCAN", "starting_structure": "a calculated one from the Materials Project", "slab": {"atoms": 30, "thickness_A": 15.1, "surface_cell": {"a": 4.41, "b": 8.82, "gamma": 90.0}}}, "values": {"mean_surface_energy_J_per_m2": 1.3, "work_function_eV": [2.6, 4.53], "mean_tensile_surface_stress_averaged_over_directions_N_per_m": 0.9, "outer_atoms_move_out_from_slab_middle_A": [{"Eu": -0.2}, {"Rh": -0.06}], "moment_within_spheres_of_topmost_atoms_μB": [{"Eu": 6.84}, {"Eu": 6.75}], "their_moment_within_spheres_in_the_crystal_μB": [{"Eu": 6.76}, {"Eu": 6.76}]}, "ground_state": {"method": "r²SCAN", "program": "dft", "energy_above_hull_meV_per_atom": 0, "magnetic_order": "antiferromagnetic"}, "notes_on_the_results": {"notes": ["Another cut of this face gives 1.37 J/m², as the mean of its two sides."]}, "run_times": {"this_property": ["The learned potential PET-OMat, first guess at the structure, which DFT may not use (10 atoms): 11 s on 4 vCPUs (AMD EPYC).", "The learned potential PET-OMat, screening and relaxations of candidate slabs, 3 runs (at most 96 atoms): from 48 s (1 face) to 3.3 min (12 faces) on 16 vCPUs (AMD EPYC), summing to 5.6 min.", "r²SCAN relaxation in a fixed cell, 5 runs (spin-polarised, cell with vacuum): from 91 s (20 atoms, 81 k-points, 4 steps) to 5.0 min (40 atoms, 36 k-points, 7 steps) on 16 vCPUs (AMD EPYC), summing to 14 min.", "r²SCAN single point, 9 runs (spin-polarised): from 2.1 min (10 atoms, 1,050 k-points) to 4.5 min (20 atoms, 585 k-points) on 16 vCPUs, summing to 27 min.", "Together these used 13 vCPU-hours.", "These runs were for 5 cuts of its faces together."]}}